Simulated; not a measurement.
{"film": "amorphous SiOₓ with x = 1.5", "guest": "Y", "charge": "+1", "method": "Plane-wave PAW DFT in our DFT code, at Γ, in fixed periodic cells with one added atom of the guest. Many starts were proposed by a learned potential, and r²SCAN found every structure here, with a cutoff of 330 eV, coarse grids and a held total spin. Energies are single points at those structures, with a free spin and the program's search for lower electronic states, in r²SCAN, r²SCAN+rVV10 and PBEsol at 570 eV, and in HSE06 and DD-PBE0 at 510 eV. (The cutoffs are smooth, and the program's warnings quote their upper ends, 10% higher.) Another method may prefer another site, spin or path than r²SCAN's. DD-PBE0 is PBE0 with 1/ε∞ of exact exchange, here 0.39. A full shell with a wide gap was tested for a magnetic state only in r²SCAN. There is no spin–orbit coupling, and no thermal or zero-point term. A cell's highest filled and lowest empty Kohn–Sham levels are given where they lie at the guest, shifted for its images, which can put them outside the gap.", "cells": "The film is modelled by 5 periodic cells, with no surface, which were chosen from 12 for a low energy and a wide gap. Each was built from chosen groups, with no dangling bond, by Wooten, Winer and Weaire's bond switching on our own rough springs, at a chosen 2.2 g/cm³, so its chemistry is assumed, and a deposited film has more defects. The learned potential PET-MAD-S 1.6 then relaxed each, with or without a brief anneal, and kept whichever of 60 or more local disturbances lowered it, and r²SCAN+rVV10 relaxed it to zero stress. This record uses 2 of them.", "check_against_measurements": "This film and charge haven't been checked. In the method's main check, which it missed, singly charged ions' barriers in SiO₂ and As₂Se₃ were about a quarter too low. Six looser comparisons were from 56% too low to 31% too high, and four disputed or doubtful measurements were missed by factors of 2 to 9.", "known_errors": "Cells' barriers scatter by a median 21% of their mean. A missed chain leaves a barrier too high, and a missed site too low. Searched twice as hard from another seed, 11 barriers under 2.8 eV moved by a mean of 7% (37% at worst). Higher ones are usually too high: 11 moved by a mean of 12% (39% at worst), mostly downwards. The RPA, at r²SCAN's structures, differed from 113 full shells' barriers by a mean of 4%, and VASP's r²SCAN from 14 barriers by 1%. In cells four times as large, 9 barriers at charge +1 moved by a mean of 1.4%, and 3 other saddles weren't found again. Real films have rarer and deeper traps, and other defects, than a few small cells do.", "film_alone": {"atoms_in_a_cell": {"Si": 44, "O": 66}, "density_g_per_cm3": 2.22, "r²SCAN_permittivity_at_Γ_as_a_median_of_three_cells": {"static": 4.45, "optical": 2.58}, "gap_at_Γ_eV": {"r²SCAN": 3.25, "r²SCAN+rVV10": 3.2, "PBEsol": 2.83, "HSE06": 4.02, "DD-PBE0": 5.84}}, "definitions": "A cell's barrier is the highest top on the lowest chain of hops found that takes the guest from its lowest site to a site at least 10 Å away, and counts from the lowest site. The search, in r²SCAN, pulled the guest from the low sites in many directions, ran elastic bands between some of them, converged the saddles that mattered, and relaxed to both sides of each. The other methods were run only at the first site and r²SCAN's one or two highest tops, so they can miss their own highest. It's that atom's own barrier, with no field and no other defect. The charge is the whole cell's, and the barrier has no correction for its images. The film's strain energy is that of its atoms as they stand, with the guest taken away, over the untouched film. Its lasting change compares the last site with the first, each emptied and relaxed. Two of the film's atoms count as bonded up to 0.33 Å over their covalent radii's sum, unless both are Si, Ge, B or P and they share two or more N, O or C neighbours. A bond is listed as broken or made only if their distance also changes by over 0.5 Å, and a metal's contacts with metals, Si or Ge aren't listed.", "this_charge's_mean_energy_over_the_stablest_at_mid-gap_eV": {"r²SCAN": 0.0, "HSE06": 0.0}, "methods_spread_percent_of_r²SCAN's": 27, "methods_agree_on_the_cells'_order": true, "by_cell": {"cell 1": {"search": "10 paths that a learned potential proposed, 882 pulls (92 of them drawing together atoms of the film that had lost a bond) and 25 bands met 301 sites and 72 converged saddles, in 38,695 force calls, of which the last 7,571 gained little or nothing.", "r²SCAN": {"lowest_site": {"film's_bonds_changed": {"broken": {"Si–O": 3}, "made": {"Si–Si": 1, "Si–O": 1}}, "neighbours_Å": "O 2.02, O 2.02, O 2.45, O 2.46, O 2.85, O 2.91", "cell's_moment_μB": 0, "film's_strain_energy_eV": 9.69, "atoms_within_3.6_Å_of_the_guest_xyz": "O 0.25 -1.34 1.49; O -1.98 -0.30 0.30; O 0.49 1.84 1.53; O -0.33 0.25 -2.42; O 1.99 -1.87 -0.81; O -1.03 2.45 -1.19; O 2.55 1.25 -1.51; Si -0.29 1.93 -2.57; Si 0.40 -1.51 3.07; O 3.01 1.38 1.10; Si -3.28 -0.97 0.92; Si -0.80 2.63 2.29"}, "highest_top": {"distance_from_the_lowest_site_Å": 5.7, "film's_bonds_changed_since_then": {"broken": {"Si–O": 1}, "made": {"Si–O": 1}}, "neighbours_Å": "O 1.84, O 2.51, O 2.59, O 2.71, O 2.85", "cell's_moment_μB": 0, "film's_strain_energy_eV": 9.21, "atoms_within_3.6_Å_of_the_guest_xyz": "O -0.34 1.13 1.42; O 1.97 1.42 -0.65; O -2.52 -0.55 -0.27; O -0.76 -2.56 -0.45; O 0.47 -1.47 -2.39; O 0.25 -2.58 1.90; Si -0.88 -2.39 -2.08; O 2.36 -2.30 -0.73; O 0.51 1.96 -2.75; Si -3.27 -0.59 1.23; Si -2.83 -1.11 -1.85"}, "hops": [{"top_eV": 2.35, "neighbours_at_the_top_Å": "O 1.96, O 2.38, O 2.46, O 2.49, O 2.82, O 2.83, O 2.94", "next_site_eV": 2.17, "neighbours_there_Å": "O 1.92, O 2.43, O 2.51, O 2.70, O 2.75, O 2.84, O 2.85", "guest_moves_Å": 4.4, "film's_largest_move_Å": 2.2, "lesser_sites_passed": 1}, {"top_eV": 2.62, "neighbours_at_the_top_Å": "O 1.84, O 2.51, O 2.59, O 2.71, O 2.85", "next_site_eV": 1.9, "neighbours_there_Å": "O 1.96, O 2.37, O 2.53, O 2.57, O 2.61, O 2.62, O 3.12", "guest_moves_Å": 3.0, "film's_largest_move_Å": 2.3, "lesser_sites_passed": 2}, {"top_eV": 2.15, "neighbours_at_the_top_Å": "O 1.89, O 2.44, O 2.53, O 2.60, O 2.61, O 2.74", "next_site_eV": 1.89, "neighbours_there_Å": "O 1.94, O 2.41, O 2.42, O 2.57, O 2.58, O 2.69", "guest_moves_Å": 0.3, "film's_largest_move_Å": 1.1}, {"top_eV": 2.33, "top_is": "the highest point of a pull or a band, as no saddle converged", "neighbours_at_the_top_Å": "O 1.97, O 2.31, O 2.33, O 2.71, O 2.85, O 2.86, O 2.87, O 3.00", "next_site_eV": 1.83, "neighbours_there_Å": "O 1.95, O 2.41, O 2.50, O 2.51, O 2.52, O 2.82", "guest_moves_Å": 0.2, "film's_largest_move_Å": 0.8, "lesser_sites_passed": 1}, {"top_eV": 2.42, "neighbours_at_the_top_Å": "O 1.93, O 2.33, O 2.50, O 2.57, O 2.90", "next_site_eV": 1.74, "neighbours_there_Å": "O 1.98, O 2.26, O 2.33, O 2.44, O 2.50, O 2.58", "guest_moves_Å": 3.5, "film's_largest_move_Å": 0.7, "lesser_sites_passed": 1}, {"top_eV": 2.41, "neighbours_at_the_top_Å": "O 1.97, O 2.25, O 2.28, O 2.31, O 2.92, O 2.97", "next_site_eV": 1.63, "neighbours_there_Å": "O 1.98, O 2.29, O 2.49, O 2.53, O 2.59, O 2.77", "guest_moves_Å": 3.4, "film's_largest_move_Å": 2.8, "lesser_sites_passed": 2}], "film's_bonds_changed_at_the_end": {"broken": {"Si–O": 1}, "made": {"Si–O": 2}}, "lasting_change_in_the_film_eV": -6.02}}, "cell 2": {"search": "10 paths that a learned potential proposed, 524 pulls (72 of them drawing together atoms of the film that had lost a bond) and 20 bands met 215 sites and 68 converged saddles, in 23,501 force calls, of which the last 3,988 gained little or nothing.", "r²SCAN": {"lowest_site": {"film's_bonds_changed": {"broken": {"Si–Si": 1, "Si–O": 2}, "made": {"Si–O": 1, "Si–Si": 1}}, "neighbours_Å": "O 2.05, O 2.41, O 2.54, O 2.60, O 2.63, Si 2.82", "cell's_moment_μB": 0, "highest_filled_level": {"over_the_film's_valence_edge_eV": -0.3, "share_on_the_guest": 0.15}, "film's_strain_energy_eV": 5.3, "atoms_within_3.6_Å_of_the_guest_xyz": "O -1.74 -1.02 -0.35; O 1.41 -0.53 -1.88; O 0.93 2.35 -0.25; O -1.84 0.19 1.83; O 1.08 -2.38 -0.29; Si -0.96 1.41 -2.25; Si -2.81 -0.76 0.80; Si 1.16 -2.15 -1.92; Si 1.00 0.59 -3.16; Si -0.31 3.22 -1.08; O -0.28 -2.36 -2.55"}, "highest_top": {"distance_from_the_lowest_site_Å": 5.3, "film's_bonds_changed_since_then": {"made": {"Si–O": 1}}, "neighbours_Å": "O 2.16, O 2.36, O 2.44, O 2.44, O 2.54, O 2.56, O 2.57", "cell's_moment_μB": 0, "lowest_empty_level": {"over_the_film's_valence_edge_eV": 2.02, "share_on_the_guest": 0.33}, "film's_strain_energy_eV": 4.04, "atoms_within_3.6_Å_of_the_guest_xyz": "O 0.34 -2.08 -0.46; O -2.33 0.09 -0.38; O 1.29 2.06 0.21; O 0.22 0.31 -2.42; O -1.20 2.24 0.06; O 1.07 0.14 2.32; O 2.55 -0.09 0.28; Si 2.16 -1.00 1.66; Si 2.73 1.40 -0.36; Si -2.69 1.58 0.27; Si 0.09 3.21 0.45; Si -0.82 -0.99 -2.97; Si 1.42 -2.86 0.57; Si -2.74 -0.91 -1.68; O 2.61 1.21 -1.95; O -2.80 1.22 1.83"}, "hops": [{"top_eV": 1.1, "neighbours_at_the_top_Å": "O 2.01, O 2.33, O 2.67, O 2.74, O 2.76, Si 2.88, O 2.95", "next_site_eV": 0.21, "neighbours_there_Å": "O 2.08, O 2.09, O 2.35, O 2.48, O 2.61, O 2.67, O 2.77, O 3.10", "guest_moves_Å": 4.3, "film's_largest_move_Å": 1.0, "lesser_sites_passed": 1}, {"top_eV": 1.45, "neighbours_at_the_top_Å": "O 1.97, O 2.44, O 2.44, O 2.56, O 2.69, O 2.71, O 3.04, O 3.11", "next_site_eV": 0.26, "neighbours_there_Å": "O 1.94, O 2.37, O 2.40, O 2.42, O 2.52, O 2.54, O 2.60", "guest_moves_Å": 3.2, "film's_largest_move_Å": 1.9, "lesser_sites_passed": 2}, {"top_eV": 1.07, "neighbours_at_the_top_Å": "O 1.98, O 2.19, O 2.53, O 2.56, O 2.60, O 2.68, O 3.03", "next_site_eV": -0.02, "guest_moves_Å": 1.0, "film's_largest_move_Å": 1.2}, {"neighbours_at_the_top_Å": "O 2.16, O 2.36, O 2.44, O 2.44, O 2.54, O 2.56, O 2.57", "next_site_eV": 0.09, "neighbours_there_Å": "O 2.00, O 2.35, O 2.36, O 2.39, O 2.61, O 2.82, Si 2.93, O 3.08", "guest_moves_Å": 3.2, "film's_largest_move_Å": 1.8, "lesser_sites_passed": 5}, {"top_eV": 1.37, "neighbours_at_the_top_Å": "O 2.02, O 2.48, O 2.49, Si 2.70, O 2.73", "next_site_eV": 0.25, "neighbours_there_Å": "O 1.98, O 2.53, O 2.54, Si 2.75, O 2.85", "guest_moves_Å": 3.3, "film's_largest_move_Å": 1.0, "lesser_sites_passed": 1}, {"top_eV": 1.21, "neighbours_at_the_top_Å": "O 1.91, O 2.34, O 2.99, O 3.03, O 3.09, O 3.13", "next_site_eV": 1.01, "neighbours_there_Å": "O 1.92, O 2.29, O 2.44, O 2.69", "guest_moves_Å": 1.6, "film's_largest_move_Å": 0.8}], "film's_bonds_changed_at_the_end": {"broken": {"Si–O": 1}, "made": {"Si–Si": 1, "Si–O": 1}}, "lasting_change_in_the_film_eV": 0.0}}}, "doubts": ["Some of these results are doubtful; see the notes after them."], "notes_on_the_results": {"doubts": ["At the highest top in cell 2, in r²SCAN, r²SCAN+rVV10, PBEsol and HSE06, an electron lies in the film, away from the guest.", "In cell 2 the guest leaves the film damaged, so a lower way probably exists, which may be a collective one.", "In the single step over the highest top in cell 2, one of the film's atoms moves 1.2 Å, and the guest only 0.5 Å. That may be what frees the guest, or a lower chain may avoid it."]}, "run_times": ["further relaxations at one charge, in r²SCAN at the searches' cutoff, in our DFT code, 2 runs (111 atoms): 1,714 to 1,890 s each on 8 vCPUs (AMD EPYC, Intel Xeon).", "a stretch of the search for hops, in r²SCAN at the searches' cutoff, in our DFT code, 8 runs (111 atoms): 2,638 to 8,056 s each on 16 vCPUs (AMD EPYC 9755, Intel Xeon, Intel Xeon 6975P-C, Intel Xeon Platinum 8488C).", "searches for saddles and their ends with a learned potential, and not DFT, 4 runs (111 atoms): 617 to 682 s each on one shared H100.", "saddles from proposed paths, in r²SCAN at the searches' cutoff, in our DFT code, 2 runs (111 atoms): 5,433 to 7,214 s each on 8 vCPUs (AMD EPYC 9755, Intel Xeon).", "a stretch of the search for hops, in r²SCAN at the searches' cutoff, in our DFT code, 2 runs (111 atoms): 423 to 2,121 s each on one H100.", "bands that could complete a lower chain, in r²SCAN at the searches' cutoff, in our DFT code, 3 runs (111 atoms): 65 to 77 s each on one H100.", "single points in r²SCAN, with the search for lower states, in our DFT code, 8 runs (110 to 111 atoms): 191 to 751 s each on 8 vCPUs (AMD EPYC 9755, Intel Xeon 6975P-C, Intel Xeon Platinum 8488C).", "single points in r²SCAN, then r²SCAN+rVV10, then PBEsol, with the search for lower states, in our DFT code, 5 runs (111 atoms): 149 to 554 s each on 8 vCPUs (AMD EPYC 9755, Intel Xeon 6975P-C).", "single points in HSE06, then DD-PBE0, with the search for lower states, in our DFT code, 5 runs (111 atoms): 26 to 37 s each on one H100.", "relaxations of the film with the guest taken out, in r²SCAN at the searches' cutoff, in our DFT code, 2 runs (110 atoms): 340 to 343 s each on 4 vCPUs (AMD EPYC 9755)."]}